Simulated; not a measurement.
{"reaction": "GeMe3(iBu) → GeHMe3 + Me2C=CH2", "what": "β-Hydride elimination from iBu in isobutyltrimethylgermane, in the gas", "ligands": {"Me": "methyl", "iBu": "isobutyl"}, "about": "Each species is calculated as one uncharged molecule in vacuum, in its lowest form found, whatever its form in a real solid, liquid or vapour. Molecules are chosen to fill series, and some have never been made.", "series": ["β-Hydride elimination from iBu in MMe3(iBu), in the gas", "β-Hydride elimination from X in GeMe3X, in the gas", "β-Hydride elimination from iBu in Ge(iBu)Z3, in the gas"], "method": {"program": "The DFT code, in Gaussian basis sets, with all electrons and scalar relativity (X2C).", "structures": "Shapes, conformers and spins were searched with the learned potential OrbMol-v2. The lowest few of each spin were then relaxed in PBE0-D3(BJ), which also gave the harmonic vibrations. That used x2c-TZVPPall on C and H, and the energies' basis on other atoms.", "energies": "Single points on those structures, each with a search for lower electronic states, in x2c-TZVPPall (quadruple zeta from K on) with added diffuse functions, and with no counterpoise correction. Open shells are unrestricted, and so is a singlet where that lowers it. Each species has the spin that is lowest in ωB97M-V, which is the main method. ωB97M(2) is a double hybrid.", "CCSD(T)": "On restricted Hartree–Fock orbitals, in x2c-TZVPPall, plus MP2's change on going to x2c-QZVPPall with added diffuse functions. Hf to Hg instead have cc-pwCVTZ-PP and cc-pwCVQZ-PP, with core potentials. The valence is correlated, with any shells just under it, and the rest is frozen. It isn't extrapolated to a complete basis.", "thermal_terms": "An ideal gas at 1 bar, of rigid rotors with PBE0-D3(BJ)'s unscaled harmonic vibrations. The entropy of modes under about 100 cm⁻¹ is damped by Grimme's formula. Only one conformer counts, so entropies and free energies of floppy molecules are rough. All the methods share these terms, and the spin–orbit shift.", "charges_and_bond_orders": "Intrinsic charges and spin populations come from the DFT code's own form of intrinsic atomic orbitals, and bond orders are Wiberg–Mayer indices in similar orbitals.", "spin_orbit_coupling": "Only degenerate radicals' first-order lowering is counted, from their PBE0 orbitals, or for a free atom from the DFT code's built-in PBE atom."}, "check_against_measurements": "This kind of step is unchecked, as the check had no such case. On 16 measured enthalpies of reductive elimination (of H2, CH4, SiH4 or a halogen, mostly from groups 13 and 14), ωB97M-V is off by a mean of 11 kJ/mol (3.7%), and passes the marks that were set beforehand.", "check_of_the_search": "Of 139 random reactions that were searched again, with 2.5 times the effort and other random starts, 0 of 263 species and 2 of 32 saddles came out over 4 kJ/mol lower. The largest fall in a barrier was 41 kJ/mol (13%). The reaction enthalpies moved by a mean of 0.1 kJ/mol (0.04%). That leaves out 1 whose repeat hadn't ended.", "products_less_reactants": {"enthalpy_at_298_K_kJ_per_mol": {"ωB97M-V": 95.8, "PBE0-D3(BJ)": 102.5, "r²SCAN-D4": 93.1, "ωB97M(2)": 97.7, "CCSD(T)": 96.8}, "agreement": "The 5 values agree on its sign. They span 9 kJ/mol, or 10% of ωB97M-V's.", "its_parts_kJ_per_mol": {"ωB97M-V electronic energy": 111.2, "spin–orbit shift": 0.0, "PBE0-D3(BJ) zero-point energy": -16.4, "heating to 298 K": 1.0}, "PBE0-D3(BJ)_entropy_at_298_K_J_per_mol_K": 161, "ωB97M-V_Gibbs_energy_at_1_bar_kJ_per_mol": {"298 K": 48, "500 K": 13, "700 K": -21}, "D3(BJ)_dispersion's_part_of_PBE0's_value_kJ_per_mol": 17.3}, "barrier": {"path": "One step, in the reactant's spin, in which a hydrogen moves from the ligand's β carbon to the centre, through a four-membered ring. No other mechanism was searched, and one may be faster.", "search": "It's the lowest found in 16 tries with the learned potential OrbMol-v2, refined in PBE0-D3(BJ). It was followed downhill to both sides in PBE0-D3(BJ) too.", "check_against_measurements": "This reaction counts as unchecked, as the check had too few cases like it. A check on 9 measured activation energies (of β-hydride elimination from alkyls of B, Al and Ga, and of the decay of SiH4, Si2H6 and GeH4) missed its marks, as only 5 gave a saddle in PBE0. With ωB97M-V added for such saddles, 9 of the same cases give one, and ωB97M-V is off by a mean of 10 kJ/mol (6.3%), and most on Si2H6, whose saddle lies under its products. Its changes between like molecules are 83% off, and too few are clear for a verdict.", "from_the_separate_reactants_to_the_saddle_without_tunnelling": {"enthalpy_at_298_K_kJ_per_mol": {"ωB97M-V": 355.8, "PBE0-D3(BJ)": 345.3, "r²SCAN-D4": 332.9, "ωB97M(2)": 361.0, "CCSD(T)": 361.1}, "agreement": "The 5 values agree on its sign. They span 28 kJ/mol, or 8% of ωB97M-V's.", "its_parts_kJ_per_mol": {"ωB97M-V electronic energy": 376.3, "spin–orbit shift": 0.0, "PBE0-D3(BJ) zero-point energy": -20.4, "heating to 298 K": 0.0}, "PBE0-D3(BJ)_entropy_at_298_K_J_per_mol_K": -9, "ωB97M-V_Gibbs_energy_at_1_bar_kJ_per_mol": {"298 K": 358, "500 K": 360, "700 K": 360}, "D3(BJ)_dispersion's_part_of_PBE0's_value_kJ_per_mol": -3.3}, "saddle_in_PBE0-D3(BJ)": {"imaginary_wavenumber_cm⁻¹": 830, "breaking": [{"bond": "C–H", "length_Å": 1.742, "order": 0.18}, {"bond": "Ge–C", "length_Å": 2.354, "order": 0.31}], "forming": [{"bond": "Ge–H", "length_Å": 1.759, "order": 0.41}], "moving_hydrogen's_intrinsic_charge_e": -0.24, "centre's_intrinsic_charge_e": 1.04, "atoms_Å": "Ge 0.000 0.000 0.000; C 1.475 0.517 -1.189; H 1.509 -0.161 -2.043; H 1.317 1.530 -1.562; H 2.423 0.450 -0.658; C -1.506 1.109 -0.726; H -1.244 2.164 -0.599; H -2.434 0.912 -0.187; H -1.663 0.912 -1.787; C -0.011 0.520 1.894; H -0.405 1.532 2.003; H 0.996 0.457 2.303; H -0.654 -0.161 2.455; C 0.763 -3.142 -1.038; C -0.229 -2.515 -0.112; C -0.348 -3.140 1.241; C -1.321 -1.839 -0.644; H 1.719 -3.318 -0.547; H 0.922 -2.534 -1.928; H 0.345 -4.102 -1.362; H 0.969 -1.391 0.470; H -0.952 -2.532 1.913; H 0.627 -3.315 1.693; H -0.860 -4.101 1.113; H -1.402 -1.697 -1.714; H -2.214 -1.697 -0.050"}}, "rates": {"method": "Transition-state theory for this one path, with no tunnelling or recrossing. It's capped where the step or its reverse would outrun the collisions of hard spheres 5 Å across. It's the forward rate alone, in the high-pressure limit, so a small molecule at a reactor's pressure can be far slower, and a surface far faster. The rates aren't checked against measurements, and an error of 10 kJ/mol changes one 8-fold at 300 °C. The methods share their entropies, whose error can be tenfold too, and isn't in the spread.", "200 °C": {"log10_of_the_rate_per_s": {"ωB97M-V": -26.7, "PBE0-D3(BJ)": -25.5, "r²SCAN-D4": -24.2, "ωB97M(2)": -27.3, "CCSD(T)": -27.3}, "spread_across_methods_in_powers_of_ten": 3.1, "in_ωB97M-V": {"set_by": "the saddle", "ΔH_kJ_per_mol": 357, "log10_of_the_prefactor_of_exp(−ΔH/RT)_per_s": 12.7}}, "300 °C": {"log10_of_the_rate_per_s": {"ωB97M-V": -19.7, "PBE0-D3(BJ)": -18.8, "r²SCAN-D4": -17.6, "ωB97M(2)": -20.2, "CCSD(T)": -20.2}, "spread_across_methods_in_powers_of_ten": 2.6, "in_ωB97M-V": {"set_by": "the saddle", "ΔH_kJ_per_mol": 357, "log10_of_the_prefactor_of_exp(−ΔH/RT)_per_s": 12.8}}, "400 °C": {"log10_of_the_rate_per_s": {"ωB97M-V": -14.8, "PBE0-D3(BJ)": -14.0, "r²SCAN-D4": -13.0, "ωB97M(2)": -15.2, "CCSD(T)": -15.2}, "spread_across_methods_in_powers_of_ten": 2.2, "in_ωB97M-V": {"set_by": "the saddle", "ΔH_kJ_per_mol": 357, "log10_of_the_prefactor_of_exp(−ΔH/RT)_per_s": 12.9}}}, "species": [{"species": "GeMe3(iBu)", "name": "isobutyltrimethylgermane", "formula": "C7H18Ge", "spin": "singlet", "starts_relaxed": {"by the learned potential": 32, "by DFT, until clearly higher": 3}, "in_PBE0-D3(BJ)": {"bonds_to_the_centre": [{"ligand": "Me", "count": 3, "distances_Å": {"Ge–C": 1.954}, "bond_order": 0.91, "relaxed_force_constant_N_per_m": 254, "ligand's_intrinsic_charge_e": -0.26}, {"ligand": "iBu", "count": 1, "distances_Å": {"Ge–C": 1.965}, "bond_order": 0.89, "relaxed_force_constant_N_per_m": 244, "ligand's_intrinsic_charge_e": -0.23}], "angles_degrees": {"C–Ge–C": [108, 109, 110, 112]}, "centre's_charge_e": {"intrinsic": 1.0, "Bader": 1.6}, "dipole_moment_D": 0.12, "highest_filled_level_eV": -7.56, "orbital_gap_eV": 7.29, "zero_point_energy_kJ_per_mol": 608.4, "entropy_at_298_K_J_per_mol_K": 476, "strongest_harmonic_infrared_bands_[cm⁻¹,km/mol]": [[837, 142], [3032, 58], [3109, 64], [3119, 73], [3142, 56]], "atoms_Å": "Ge 0.000 0.000 0.000; C 1.301 0.208 -1.443; H 0.845 -0.048 -2.400; H 1.644 1.243 -1.493; H 2.168 -0.436 -1.294; C -1.467 1.249 -0.320; H -1.094 2.273 -0.372; H -2.203 1.190 0.484; H -1.968 1.019 -1.262; C 0.837 0.430 1.713; H 1.213 1.453 1.700; H 1.672 -0.240 1.922; H 0.114 0.340 2.525; C 1.440 -3.070 0.287; C 0.043 -2.854 0.850; C -0.713 -4.174 0.915; C -0.742 -1.819 0.049; H 1.977 -3.837 0.850; H 2.038 -2.158 0.318; H 1.388 -3.397 -0.755; H 0.149 -2.480 1.876; H -1.708 -4.041 1.343; H -0.179 -4.911 1.521; H -0.836 -4.594 -0.088; H -0.857 -2.163 -0.985; H -1.755 -1.732 0.455"}}, {"species": "GeHMe3", "name": "trimethylgermane", "formula": "C3H10Ge", "spin": "singlet", "starts_relaxed": {"by the learned potential": 16, "by DFT, until clearly higher": 1}, "in_PBE0-D3(BJ)": {"bonds_to_the_centre": [{"ligand": "H", "count": 1, "distances_Å": {"Ge–H": 1.539}, "bond_order": 0.93, "relaxed_force_constant_N_per_m": 255, "ligand's_intrinsic_charge_e": -0.12}, {"ligand": "Me", "count": 3, "distances_Å": {"Ge–C": 1.95}, "bond_order": 0.93, "relaxed_force_constant_N_per_m": 259, "ligand's_intrinsic_charge_e": -0.25}], "angles_degrees": {"C–Ge–C": [110], "C–Ge–H": [109]}, "centre's_charge_e": {"intrinsic": 0.86, "Bader": 1.55}, "dipole_moment_D": 0.51, "highest_filled_level_eV": -8.25, "orbital_gap_eV": 8.06, "zero_point_energy_kJ_per_mol": 308.7, "entropy_at_298_K_J_per_mol_K": 348, "strongest_harmonic_infrared_bands_[cm⁻¹,km/mol]": [[601, 93], [845, 185], [863, 59], [2094, 179], [3147, 56]], "atoms_Å": "Ge 0.000 0.000 0.000; H 0.802 0.991 -0.862; C -1.352 0.980 1.007; H -0.884 1.719 1.659; H -1.932 0.293 1.624; H -2.035 1.498 0.332; C -0.859 -1.306 -1.164; H -1.434 -2.017 -0.569; H -0.113 -1.858 -1.738; H -1.536 -0.812 -1.862; C 1.216 -0.905 1.227; H 0.664 -1.613 1.847; H 1.983 -1.451 0.678; H 1.708 -0.184 1.881"}}, {"species": "Me2C=CH2", "name": "isobutene", "formula": "C4H8", "smiles": "C=C(C)C", "spin": "singlet"}], "run_times": ["search over shapes, conformers and spins, with the learned potential OrbMol-v2, 3 runs (12 to 26 atoms): 18 to 233 s each on 4 vCPUs (AMD EPYC, Intel Xeon).", "PBE0-D3(BJ) relaxations and vibrations, in the DFT code (26 atoms): 265 s on 8 vCPUs (AMD EPYC).", "single points in four functionals, with PBE0's charges and bond orders, in the DFT code, 2 runs (26 atoms): 118 to 179 s each on 8 vCPUs (AMD EPYC).", "PBE0-D3(BJ) relaxations and vibrations, in the DFT code, 2 runs (12 to 14 atoms): 16 to 91 s each on 4 vCPUs (AMD EPYC).", "single points in four functionals, with PBE0's charges and bond orders, in the DFT code, 2 runs (12 to 14 atoms): 53 to 69 s each on 4 vCPUs (AMD EPYC).", "CCSD(T) in a triple-zeta basis, and MP2 in a quadruple-zeta one, in the DFT code, 2 runs (26 atoms): 25 s each on one H200.", "CCSD(T) in a triple-zeta basis, and MP2 in a quadruple-zeta one, in the DFT code (14 atoms): 48 s on 16 vCPUs (AMD EPYC).", "CCSD(T) in a triple-zeta basis, and MP2 in a quadruple-zeta one, in the DFT code (12 atoms): 16 s on 8 vCPUs (AMD EPYC).", "search for the saddle point, with the learned potential OrbMol-v2 (26 atoms): 655 s on 4 vCPUs (AMD EPYC).", "PBE0-D3(BJ) saddle search and vibrations, in the DFT code (26 atoms): 482 s on 8 vCPUs (AMD EPYC)."]}